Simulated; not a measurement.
{"formula": "Ba2AgTeO6", "space_group": "I4/m", "property": "band gap", "method": {"name": "HSE06, without phonons or spin–orbit coupling, but for the values that name the coupling", "program": "dft", "known_error": "We have no test on such magnets, and in our tests on 44 magnetic insulators of 3d metals HSE06 missed the measured gap by 0.7 eV on average."}, "notes": ["Whether the gap is direct is judged in the zone of the magnetic cell, which is twice as large as the crystal's primitive cell and folds its bands.", "That is with the moments along c, and is only an estimate, since a magnet's band edges may be other states in the two methods.", "The remaining notes are on the crystal's structure and ground state.", "r²SCAN can choose the wrong magnetic order, or give one to a crystal that really has none."], "structure": {"cell": {"a": 5.741, "c": 8.952}, "sites": [["Ag", "2a", 0, 0, 0], ["Ba", "4d", 0, 0.5, 0.25], ["Te", "2b", 0, 0, 0.5], ["O", "4e", 0, 0, 0.2858], ["O", "8h", 0.2197, 0.3081, 0]], "relaxed_in": "r²SCAN", "starting_structure": "a calculated one, made by putting other elements into a structure from the Materials Project or the Crystallography Open Database and relaxing it with the learned potential PET-OMat"}, "values": {"band_gap_eV": 1.52, "gap_type": "indirect", "least_direct_gap_eV": 1.61, "band_gap_with_spin_orbit_eV": 1.51, "sizes_of_the_largest_moments_within_atomic_spheres_μB": {"Ag": 0.49, "O": 0.1}}, "ground_state": {"method": "r²SCAN", "program": "dft", "energy_above_hull_meV_per_atom": 0, "band_gap_eV": 0.44, "band_gap_with_spin_orbit_eV": 0.43, "magnetic_order": "antiferromagnetic"}, "notes_on_the_results": {"notes": ["The gap with spin–orbit coupling is HSE06's, less the 0.01 eV that the coupling takes from the gap in r²SCAN on this structure."]}, "run_times": {"this_property": ["HSE06 single point with band energies (20 atoms, 24 k-points, bands at 10 k-points, spin-polarised): 82 s on 16 vCPUs (AMD EPYC)."]}}